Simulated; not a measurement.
{"material": "amorphous Ga₀.₇Al₀.₃O₁.₅ on GaN", "family": "amorphous insulators on GaN and silicon carbide", "design": {"channel": "GaN", "host": "Ga", "guest": "Al", "share": 0.3, "nitrogen": 0}, "what": "one periodic stack of amorphous Ga₀.₇Al₀.₃O₁.₅ and GaN(0001), with two interfaces", "formula": "Al15Ga155H18N120O84", "method": "Quenched from the melt with the learned potential PET-MAD, and partly relaxed in r²SCAN with the channel's inner planes held. The barriers use this stack's line-up, HSE06 edges for the channel, and dielectric-dependent PBE0 edges for the vibrating glass. The channel is two mirrored halves, whose backs are capped with hydrogen and face each other across a gap.", "check_against_measurements": {"summary": "Barriers for holes were compared with 18 photoemission values from three groups, mostly of simple oxides on GaN. A change of insulator within one group's values was 0.63 eV off, against 1.03 eV for predicting no change, but among the metal oxides alone it was hardly better than predicting no change. Barriers for electrons failed the same check (1.6 eV off, no better than no change), and oxynitrides, the interface's own dipole and the other properties are unchecked.", "properties": {"barrier for holes": {"bar": "missed, with an error in a change of 0.63 eV, where 0.5 was allowed and predicting no change gives 1.03", "least_change_taken_as_resolved": "0.65 eV"}}, "failed": {"barrier for electrons": "an error in a change of 1.63 eV, against a bar of 0.50 and 1.60 for predicting no change"}}, "known_limit": "Against 12 measured cases on GaN and SiC, ten of this method's conduction edges were within about 0.8 eV, as often high as low. MgO's was about 3 eV too low, and that of an oxide of Al and Ti 1.5 eV too high. So a change in the barrier for electrons between insulators was no better than predicting none.", "caveats": ["By our own rule, a cell is partly crystallised if its cations' strongest Bragg peak is over half a perfect crystal's. Glassy ones have 0.15 to 0.4 of it, and some lie between.", "The hybrid's gaps of these glasses can miss those of real films by about 2 eV either way. Silica's is 9.9 eV against a measured 8.9 (Afanas'ev and Stesmans, 2000), and MgO's barriers on GaN are 2.3 eV for holes and 0.1 for electrons, against a measured 1.2 and 2.8 (Supardan and colleagues, 2019)."], "against_photoemission": "This very pair wasn't compared. In the check's Ga₂O₃ on GaN, the insulator's conduction edge over the channel's valence edge is 0.38 eV below one group's measured value, and the barrier for holes is within 0.1 eV of one group's measured value. This design may miss by another amount.", "quench_ps": 13.8, "partly_crystallised": false, "strongest_bragg_peak_of_the_cations": 0.204, "barriers_ev": {"electrons": 0.592, "holes": 1.633}, "r2scan_gap_at_one_k_point_ev": 2.409, "largest_force_left_ev_angstrom": 0.054, "structure_from_learned_potential": {"lattice_angstrom": [[9.567, 5.524, 0.0], [-9.567, 5.524, 0.0], [0.0, 0.0, 45.687]], "sites_fractional": [["Ga", 0.0013, 0.5045, 0.6096], ["Ga", 0.1639, 0.8332, 0.6149], ["Ga", 0.0045, 0.0066, 0.6175], ["Ga", 0.1609, 0.3345, 0.6152], ["Ga", 0.3311, 0.6643, 0.6148], ["Ga", 0.3299, 0.1665, 0.6137], ["Ga", 0.4991, 0.4991, 0.6139], ["Ga", 0.6681, 0.8325, 0.6138], ["Ga", 0.501, 0.9947, 0.614], ["Ga", 0.6618, 0.3297, 0.6136], ["Ga", 0.836, 0.6678, 0.6116], ["Ga", 0.8356, 0.1748, 0.6136], ["N", 0.1714, 0.6734, 0.5989], ["N", 0.3347, 0.9997, 0.6016], ["N", 0.1662, 0.1704, 0.6002], ["N", 0.3316, 0.4973, 0.6008], ["N", 0.5007, 0.8306, 0.5999], ["N", 0.4971, 0.3322, 0.5998], ["N", 0.6658, 0.6656, 0.5998], ["N", 0.8354, 0.0038, 0.6023], ["N", 0.6633, 0.164, 0.5997], ["N", 0.8272, 0.496, 0.599], ["N", 0.0007, 0.8394, 0.6], ["N", 0.9994, 0.3358, 0.5982], ["Ga", 0.1686, 0.6688, 0.5568], ["Ga", 0.3336, 0.9997, 0.5579], ["Ga", 0.1661, 0.1672, 0.5578], ["Ga", 0.3327, 0.4993, 0.5578], ["Ga", 0.4999, 0.8328, 0.5574], ["Ga", 0.4995, 0.3332, 0.5572], ["Ga", 0.6661, 0.6663, 0.5571], ["Ga", 0.8345, 0.0006, 0.5583], ["Ga", 0.6662, 0.1662, 0.5572], ["Ga", 0.8318, 0.499, 0.5566], ["Ga", 0.0009, 0.8354, 0.5575], ["Ga", 0.0003, 0.333, 0.5564], ["N", 0.0, 0.5, 0.5433], ["N", 0.1667, 0.8333, 0.5433], ["N", 0.0, 0.0, 0.5433], ["N", 0.1667, 0.3333, 0.5433], ["N", 0.3333, 0.6667, 0.5433], ["N", 0.3333, 0.1667, 0.5433], ["N", 0.5, 0.5, 0.5433], ["N", 0.6667, 0.8333, 0.5433], ["N", 0.5, 0.0, 0.5433], ["N", 0.6667, 0.3333, 0.5433], ["N", 0.8333, 0.6667, 0.5433], ["N", 0.8333, 0.1667, 0.5433], ["Ga", 0.0, 0.5, 0.5004], ["Ga", 0.1667, 0.8333, 0.5004], ["Ga", 0.0, 0.0, 0.5004], ["Ga", 0.1667, 0.3333, 0.5004], ["Ga", 0.3333, 0.6667, 0.5004], ["Ga", 0.3333, 0.1667, 0.5004], ["Ga", 0.5, 0.5, 0.5004], ["Ga", 0.6667, 0.8333, 0.5004], ["Ga", 0.5, 0.0, 0.5004], ["Ga", 0.6667, 0.3333, 0.5004], ["Ga", 0.8333, 0.6667, 0.5004], ["Ga", 0.8333, 0.1667, 0.5004], ["N", 0.1667, 0.6667, 0.4864], ["N", 0.3333, 1.0, 0.4864], ["N", 0.1667, 0.1667, 0.4864], ["N", 0.3333, 0.5, 0.4864], ["N", 0.5, 0.8333, 0.4864], ["N", 0.5, 0.3333, 0.4864], ["N", 0.6667, 0.6667, 0.4864], ["N", 0.8333, 1.0, 0.4864], ["N", 0.6667, 0.1667, 0.4864], ["N", 0.8333, 0.5, 0.4864], ["N", 0.0, 0.8333, 0.4864], ["N", 1.0, 0.3333, 0.4864], ["Ga", 0.1667, 0.6667, 0.4436], ["Ga", 0.3333, 1.0, 0.4436], ["Ga", 0.1667, 0.1667, 0.4436], ["Ga", 0.3333, 0.5, 0.4436], ["Ga", 0.5, 0.8333, 0.4436], ["Ga", 0.5, 0.3333, 0.4436], ["Ga", 0.6667, 0.6667, 0.4436], ["Ga", 0.8333, 1.0, 0.4436], ["Ga", 0.6667, 0.1667, 0.4436], ["Ga", 0.8333, 0.5, 0.4436], ["Ga", 0.0, 0.8333, 0.4436], ["Ga", 1.0, 0.3333, 0.4436], ["N", 0.0, 0.5, 0.4296], ["N", 0.1667, 0.8333, 0.4296], ["N", 0.0, 0.0, 0.4296], ["N", 0.1667, 0.3333, 0.4296], ["N", 0.3333, 0.6667, 0.4296], ["N", 0.3333, 0.1667, 0.4296], ["N", 0.5, 0.5, 0.4296], ["N", 0.6667, 0.8333, 0.4296], ["N", 0.5, 0.0, 0.4296], ["N", 0.6667, 0.3333, 0.4296], ["N", 0.8333, 0.6667, 0.4296], ["N", 0.8333, 0.1667, 0.4296], ["Ga", 0.0, 0.5, 0.3867], ["Ga", 0.1667, 0.8333, 0.3867], ["Ga", 0.0, 0.0, 0.3867], ["Ga", 0.1667, 0.3333, 0.3867], ["Ga", 0.3333, 0.6667, 0.3867], ["Ga", 0.3333, 0.1667, 0.3867], ["Ga", 0.5, 0.5, 0.3867], ["Ga", 0.6667, 0.8333, 0.3867], ["Ga", 0.5, 0.0, 0.3867], ["Ga", 0.6667, 0.3333, 0.3867], ["Ga", 0.8333, 0.6667, 0.3867], ["Ga", 0.8333, 0.1667, 0.3867], ["N", 0.1667, 0.6667, 0.3727], ["N", 0.3333, 1.0, 0.3727], ["N", 0.1667, 0.1667, 0.3727], ["N", 0.3333, 0.5, 0.3727], ["N", 0.5, 0.8333, 0.3727], ["N", 0.5, 0.3333, 0.3727], ["N", 0.6667, 0.6667, 0.3727], ["N", 0.8333, 1.0, 0.3727], ["N", 0.6667, 0.1667, 0.3727], ["N", 0.8333, 0.5, 0.3727], ["N", 0.0, 0.8333, 0.3727], ["N", 1.0, 0.3333, 0.3727], ["H", 0.3333, 1.0, 0.3504], ["H", 0.1667, 0.1667, 0.3504], ["H", 0.3333, 0.5, 0.3504], ["H", 0.5, 0.8333, 0.3504], ["H", 0.6667, 0.6667, 0.3504], ["H", 0.6667, 0.1667, 0.3504], ["H", 0.8333, 0.5, 0.3504], ["H", 0.0, 0.8333, 0.3504], ["H", 1.0, 0.3333, 0.3504], ["Ga", 0.9995, 0.4898, 0.9988], ["Ga", 0.1637, 0.8223, 0.0004], ["Ga", 0.0073, 0.9964, 0.9993], ["Ga", 0.1622, 0.3248, 0.0026], ["Ga", 0.3265, 0.6531, 0.9987], ["Ga", 0.3328, 0.1653, 0.0001], ["Ga", 0.4991, 0.4948, 0.0016], ["Ga", 0.667, 0.8313, 0.0012], ["Ga", 0.4912, 0.9882, 0.9958], ["Ga", 0.6691, 0.324, 0.0015], ["Ga", 0.8326, 0.6583, 0.9994], ["Ga", 0.8347, 0.1602, 0.0027], ["N", 0.1638, 0.6569, 0.0143], ["N", 0.3308, 0.9957, 0.0125], ["N", 0.168, 0.1615, 0.0155], ["N", 0.3326, 0.4934, 0.0144], ["N", 0.4951, 0.8251, 0.0124], ["N", 0.5027, 0.3291, 0.0142], ["N", 0.6673, 0.6636, 0.0138], ["N", 0.8376, 0.9928, 0.0141], ["N", 0.6596, 0.1519, 0.0137], ["N", 0.8344, 0.4941, 0.0136], ["N", 0.9976, 0.8253, 0.0135], ["N", 0.9979, 0.3273, 0.0161], ["Ga", 0.1661, 0.6649, 0.0566], ["Ga", 0.3337, 0.9997, 0.0559], ["Ga", 0.1669, 0.1658, 0.0574], ["Ga", 0.3333, 0.4999, 0.057], ["Ga", 0.4987, 0.8327, 0.0559], ["Ga", 0.5002, 0.3326, 0.057], ["Ga", 0.6673, 0.6666, 0.0568], ["Ga", 0.8346, 0.9991, 0.0569], ["Ga", 0.6647, 0.1637, 0.0566], ["Ga", 0.8343, 0.4997, 0.0565], ["Ga", 0.9998, 0.8325, 0.0564], ["Ga", 0.9999, 0.3335, 0.0577], ["N", 0.0, 0.5, 0.0709], ["N", 0.1667, 0.8333, 0.0709], ["N", 0.0, 0.0, 0.0709], ["N", 0.1667, 0.3333, 0.0709], ["N", 0.3333, 0.6667, 0.0709], ["N", 0.3333, 0.1667, 0.0709], ["N", 0.5, 0.5, 0.0709], ["N", 0.6667, 0.8333, 0.0709], ["N", 0.5, 0.0, 0.0709], ["N", 0.6667, 0.3333, 0.0709], ["N", 0.8333, 0.6667, 0.0709], ["N", 0.8333, 0.1667, 0.0709], ["Ga", 0.0, 0.5, 0.1137], ["Ga", 0.1667, 0.8333, 0.1137], ["Ga", 0.0, 0.0, 0.1137], ["Ga", 0.1667, 0.3333, 0.1137], ["Ga", 0.3333, 0.6667, 0.1137], ["Ga", 0.3333, 0.1667, 0.1137], ["Ga", 0.5, 0.5, 0.1137], ["Ga", 0.6667, 0.8333, 0.1137], ["Ga", 0.5, 0.0, 0.1137], ["Ga", 0.6667, 0.3333, 0.1137], ["Ga", 0.8333, 0.6667, 0.1137], ["Ga", 0.8333, 0.1667, 0.1137], ["N", 0.1667, 0.6667, 0.1277], ["N", 0.3333, 1.0, 0.1277], ["N", 0.1667, 0.1667, 0.1277], ["N", 0.3333, 0.5, 0.1277], ["N", 0.5, 0.8333, 0.1277], ["N", 0.5, 0.3333, 0.1277], ["N", 0.6667, 0.6667, 0.1277], ["N", 0.8333, 1.0, 0.1277], ["N", 0.6667, 0.1667, 0.1277], ["N", 0.8333, 0.5, 0.1277], ["N", 0.0, 0.8333, 0.1277], ["N", 1.0, 0.3333, 0.1277], ["Ga", 0.1667, 0.6667, 0.1705], ["Ga", 0.3333, 1.0, 0.1705], ["Ga", 0.1667, 0.1667, 0.1705], ["Ga", 0.3333, 0.5, 0.1705], ["Ga", 0.5, 0.8333, 0.1705], ["Ga", 0.5, 0.3333, 0.1705], ["Ga", 0.6667, 0.6667, 0.1705], ["Ga", 0.8333, 1.0, 0.1705], ["Ga", 0.6667, 0.1667, 0.1705], ["Ga", 0.8333, 0.5, 0.1705], ["Ga", 0.0, 0.8333, 0.1705], ["Ga", 1.0, 0.3333, 0.1705], ["N", 0.0, 0.5, 0.1846], ["N", 0.1667, 0.8333, 0.1846], ["N", 0.0, 0.0, 0.1846], ["N", 0.1667, 0.3333, 0.1846], ["N", 0.3333, 0.6667, 0.1846], ["N", 0.3333, 0.1667, 0.1846], ["N", 0.5, 0.5, 0.1846], ["N", 0.6667, 0.8333, 0.1846], ["N", 0.5, 0.0, 0.1846], ["N", 0.6667, 0.3333, 0.1846], ["N", 0.8333, 0.6667, 0.1846], ["N", 0.8333, 0.1667, 0.1846], ["Ga", 0.0, 0.5, 0.2274], ["Ga", 0.1667, 0.8333, 0.2274], ["Ga", 0.0, 0.0, 0.2274], ["Ga", 0.1667, 0.3333, 0.2274], ["Ga", 0.3333, 0.6667, 0.2274], ["Ga", 0.3333, 0.1667, 0.2274], ["Ga", 0.5, 0.5, 0.2274], ["Ga", 0.6667, 0.8333, 0.2274], ["Ga", 0.5, 0.0, 0.2274], ["Ga", 0.6667, 0.3333, 0.2274], ["Ga", 0.8333, 0.6667, 0.2274], ["Ga", 0.8333, 0.1667, 0.2274], ["N", 0.1667, 0.6667, 0.2414], ["N", 0.3333, 1.0, 0.2414], ["N", 0.1667, 0.1667, 0.2414], ["N", 0.3333, 0.5, 0.2414], ["N", 0.5, 0.8333, 0.2414], ["N", 0.5, 0.3333, 0.2414], ["N", 0.6667, 0.6667, 0.2414], ["N", 0.8333, 1.0, 0.2414], ["N", 0.6667, 0.1667, 0.2414], ["N", 0.8333, 0.5, 0.2414], ["N", 0.0, 0.8333, 0.2414], ["N", 1.0, 0.3333, 0.2414], ["H", 0.3333, 1.0, 0.2637], ["H", 0.1667, 0.1667, 0.2637], ["H", 0.3333, 0.5, 0.2637], ["H", 0.5, 0.8333, 0.2637], ["H", 0.6667, 0.6667, 0.2637], ["H", 0.6667, 0.1667, 0.2637], ["H", 0.8333, 0.5, 0.2637], ["H", 0.0, 0.8333, 0.2637], ["H", 1.0, 0.3333, 0.2637], ["O", 0.4486, 0.8023, 0.9109], ["Ga", 0.1403, 0.4376, 0.9377], ["Ga", 0.9193, 0.5531, 0.7307], ["O", 0.1293, 0.2566, 0.814], ["O", 0.8509, 0.9646, 0.8108], ["O", 0.5188, 0.5001, 0.9606], ["O", 0.459, 0.1119, 0.8928], ["O", 0.581, 0.3877, 0.9097], ["O", 0.8569, 0.4612, 0.91], ["O", 0.4798, 0.1126, 0.7583], ["O", 0.9855, 0.4446, 0.9597], ["O", 0.0174, 0.5354, 0.6484], ["Ga", 0.0014, 0.7762, 0.7689], ["O", 0.0331, 0.7466, 0.7096], ["Ga", 0.1883, 0.0049, 0.6755], ["O", 0.7268, 0.6864, 0.9079], ["O", 0.467, 0.5523, 0.8928], ["Ga", 0.288, 0.5517, 0.7013], ["O", 0.4416, 0.9383, 0.9561], ["Ga", 0.9021, 0.6441, 0.838], ["Al", 0.0231, 0.0771, 0.8249], ["O", 0.544, 0.986, 0.6552], ["O", 0.5909, 0.7463, 0.8563], ["Ga", 0.606, 0.3868, 0.8207], ["O", 0.1495, 0.3053, 0.9632], ["Ga", 0.4018, 0.8091, 0.8187], ["O", 0.6752, 0.8328, 0.9592], ["Ga", 0.7061, 0.9102, 0.838], ["Ga", 0.1002, 0.2123, 0.6839], ["Ga", 0.9159, 0.1595, 0.8832], ["O", 0.6504, 0.7758, 0.7614], ["Ga", 0.6824, 0.639, 0.7427], ["Ga", 0.8178, 0.2976, 0.9396], ["O", 0.1408, 0.0899, 0.7071], ["O", 0.7994, 0.4894, 0.8128], ["Al", 0.5393, 0.2959, 0.877], ["Ga", 0.6806, 0.1424, 0.8327], ["O", 0.199, 0.9263, 0.8594], ["O", 0.2684, 0.5314, 0.7444], ["O", 0.8064, 0.2245, 0.8049], ["O", 0.2796, 0.3777, 0.699], ["Ga", 0.9766, 0.3879, 0.6732], ["O", 0.3242, 0.9783, 0.7002], ["O", 0.8789, 0.4722, 0.6943], ["O", 0.0456, 0.044, 0.657], ["O", 0.3296, 0.1743, 0.6548], ["O", 0.6853, 0.1049, 0.9191], ["O", 0.0166, 0.611, 0.8637], ["Al", 0.2727, 0.2416, 0.7973], ["O", 0.4949, 0.5188, 0.7485], ["O", 0.5932, 0.2376, 0.844], ["O", 0.1696, 0.0637, 0.8112], ["Al", 0.2871, 0.0735, 0.8838], ["O", 0.4476, 0.3392, 0.8027], ["O", 0.4723, 0.288, 0.7082], ["Ga", 0.1243, 0.4049, 0.8323], ["Ga", 0.6518, 0.6663, 0.9447], ["O", 0.0755, 0.4861, 0.8025], ["O", 0.3552, 0.6653, 0.654], ["Ga", 0.8512, 0.6156, 0.9204], ["O", 0.7323, 0.6555, 0.7056], ["O", 0.2147, 0.3245, 0.9129], ["O", 0.8369, 0.0898, 0.7493], ["Ga", 0.4551, 0.6838, 0.7515], ["O", 0.9933, 0.0447, 0.8628], ["Al", 0.1879, 0.1916, 0.9407], ["O", 0.9841, 0.3374, 0.8601], ["Al", 0.126, 0.0464, 0.7442], ["O", 0.6654, 0.3084, 0.9608], ["O", 0.8388, 0.6661, 0.6518], ["O", 0.1149, 0.337, 0.6539], ["O", 0.3544, 0.2493, 0.8701], ["O", 0.1681, 0.6164, 0.698], ["O", 0.9874, 0.7974, 0.9084], ["Al", 0.4835, 0.3176, 0.6697], ["O", 0.8321, 0.1512, 0.9631], ["O", 0.3241, 0.7505, 0.8552], ["Ga", 0.1221, 0.9058, 0.9362], ["Ga", 0.369, 0.3543, 0.7313], ["Ga", 0.22, 0.7874, 0.7154], ["Al", 0.6616, 0.1601, 0.6679], ["Ga", 0.524, 0.3386, 0.9458], ["O", 0.9781, 0.2708, 0.7027], ["O", 0.8302, 0.7426, 0.8584], ["O", 0.9614, 0.9253, 0.7599], ["O", 0.3477, 0.2101, 0.9596], ["O", 0.2799, 0.4777, 0.8554], ["O", 0.1392, 0.8364, 0.655], ["Ga", 0.7558, 0.002, 0.9378], ["Ga", 0.506, 0.808, 0.6715], ["O", 0.5305, 0.4856, 0.6548], ["O", 0.8263, 0.2236, 0.6524], ["O", 0.8612, 0.3789, 0.7511], ["O", 0.6587, 0.1571, 0.7063], ["O", 0.0659, 0.0168, 0.9605], ["Ga", 0.8835, 0.3976, 0.7915], ["Ga", 0.808, 0.945, 0.7697], ["O", 0.3693, 0.6762, 0.7916], ["O", 0.6177, 0.4715, 0.8566], ["O", 0.7513, 0.0684, 0.8608], ["O", 0.4715, 0.7123, 0.7071], ["Al", 0.2984, 0.7656, 0.9388], ["Al", 0.3228, 0.3869, 0.8821], ["Ga", 0.9833, 0.6557, 0.6728], ["O", 0.1859, 0.0677, 0.9134], ["O", 0.8631, 0.9909, 0.9083], ["Al", 0.3481, 0.9488, 0.7666], ["O", 0.3472, 0.8122, 0.7463], ["O", 0.2859, 0.6202, 0.9589], ["O", 0.5822, 0.9515, 0.8183], ["Al", 0.1826, 0.9197, 0.8214], ["O", 0.1553, 0.7916, 0.9605], ["O", 0.6109, 0.2796, 0.654], ["Al", 0.6369, 0.6248, 0.8732], ["Ga", 0.1849, 0.759, 0.8776], ["Ga", 0.1939, 0.5967, 0.7718], ["O", 0.1849, 0.9316, 0.7567], ["Ga", 0.4104, 0.6761, 0.879], ["Al", 0.911, 0.8814, 0.8869], ["O", 0.0216, 0.7762, 0.8106], ["O", 0.8105, 0.6512, 0.9585], ["O", 0.6594, 0.8021, 0.6548], ["O", 0.1631, 0.5746, 0.9064], ["O", 0.068, 0.6476, 0.7592], ["Al", 0.9954, 0.4599, 0.8886], ["Ga", 0.6834, 0.6571, 0.6696], ["Ga", 0.4829, 0.1284, 0.7196], ["Ga", 0.4965, 0.995, 0.9152], ["O", 0.3177, 0.9077, 0.8044], ["Ga", 0.8291, 0.2213, 0.7296], ["O", 0.2559, 0.8625, 0.9113], ["O", 0.2442, 0.2186, 0.7585], ["O", 0.8285, 0.6222, 0.7573], ["O", 0.9565, 0.2995, 0.9127]]}, "structure_after_r2scan": {"lattice_angstrom": [[9.567, 5.524, 0.0], [-9.567, 5.524, 0.0], [0.0, 0.0, 45.687]], "sites_fractional": [["Ga", 0.0032, 0.5068, 0.6099], ["Ga", 0.1667, 0.8379, 0.6149], ["Ga", 0.0055, 0.0077, 0.6176], ["Ga", 0.1606, 0.3347, 0.6153], ["Ga", 0.3323, 0.6655, 0.6156], ["Ga", 0.3316, 0.1709, 0.6135], ["Ga", 0.5016, 0.5031, 0.6135], ["Ga", 0.6709, 0.8349, 0.6141], ["Ga", 0.5023, 0.9972, 0.614], ["Ga", 0.6623, 0.3322, 0.6133], ["Ga", 0.8393, 0.6703, 0.6125], ["Ga", 0.836, 0.1772, 0.6139], ["N", 0.1737, 0.6763, 0.5993], ["N", 0.3372, 0.0039, 0.6015], ["N", 0.1666, 0.1719, 0.6001], ["N", 0.3319, 0.499, 0.6011], ["N", 0.5021, 0.8322, 0.6004], ["N", 0.4988, 0.3356, 0.5994], ["N", 0.6694, 0.6689, 0.5998], ["N", 0.8366, 0.0067, 0.6024], ["N", 0.6643, 0.1665, 0.5997], ["N", 0.8291, 0.4983, 0.5993], ["N", 0.0024, 0.8412, 0.5999], ["N", 0.9998, 0.3376, 0.5984], ["Ga", 0.169, 0.6693, 0.5571], ["Ga", 0.3338, 0.0003, 0.5579], ["Ga", 0.166, 0.1673, 0.5578], ["Ga", 0.3325, 0.4994, 0.558], ["Ga", 0.5, 0.8328, 0.5576], ["Ga", 0.4996, 0.3335, 0.557], ["Ga", 0.667, 0.6669, 0.5572], ["Ga", 0.8348, 0.0012, 0.5584], ["Ga", 0.6663, 0.1665, 0.5572], ["Ga", 0.832, 0.4995, 0.5568], ["Ga", 0.0008, 0.8354, 0.5576], ["Ga", 0.0003, 0.3332, 0.5566], ["N", 0.0, 0.5, 0.5433], ["N", 0.1667, 0.8333, 0.5433], ["N", 0.0, 0.0, 0.5433], ["N", 0.1667, 0.3333, 0.5433], ["N", 0.3333, 0.6667, 0.5433], ["N", 0.3333, 0.1667, 0.5433], ["N", 0.5, 0.5, 0.5433], ["N", 0.6667, 0.8333, 0.5433], ["N", 0.5, 0.0, 0.5433], ["N", 0.6667, 0.3333, 0.5433], ["N", 0.8333, 0.6667, 0.5433], ["N", 0.8333, 0.1667, 0.5433], ["Ga", 0.0, 0.5, 0.5004], ["Ga", 0.1667, 0.8333, 0.5004], ["Ga", 0.0, 0.0, 0.5004], ["Ga", 0.1667, 0.3333, 0.5004], ["Ga", 0.3333, 0.6667, 0.5004], ["Ga", 0.3333, 0.1667, 0.5004], ["Ga", 0.5, 0.5, 0.5004], ["Ga", 0.6667, 0.8333, 0.5004], ["Ga", 0.5, 0.0, 0.5004], ["Ga", 0.6667, 0.3333, 0.5004], ["Ga", 0.8333, 0.6667, 0.5004], ["Ga", 0.8333, 0.1667, 0.5004], ["N", 0.1667, 0.6667, 0.4864], ["N", 0.3333, 1.0, 0.4864], ["N", 0.1667, 0.1667, 0.4864], ["N", 0.3333, 0.5, 0.4864], ["N", 0.5, 0.8333, 0.4864], ["N", 0.5, 0.3333, 0.4864], ["N", 0.6667, 0.6667, 0.4864], ["N", 0.8333, 1.0, 0.4864], ["N", 0.6667, 0.1667, 0.4864], ["N", 0.8333, 0.5, 0.4864], ["N", 0.0, 0.8333, 0.4864], ["N", 1.0, 0.3333, 0.4864], ["Ga", 0.1667, 0.6667, 0.4436], ["Ga", 0.3333, 1.0, 0.4436], ["Ga", 0.1667, 0.1667, 0.4436], ["Ga", 0.3333, 0.5, 0.4436], ["Ga", 0.5, 0.8333, 0.4436], ["Ga", 0.5, 0.3333, 0.4436], ["Ga", 0.6667, 0.6667, 0.4436], ["Ga", 0.8333, 1.0, 0.4436], ["Ga", 0.6667, 0.1667, 0.4436], ["Ga", 0.8333, 0.5, 0.4436], ["Ga", 0.0, 0.8333, 0.4436], ["Ga", 1.0, 0.3333, 0.4436], ["N", 0.0, 0.5, 0.4296], ["N", 0.1667, 0.8333, 0.4296], ["N", 0.0, 0.0, 0.4296], ["N", 0.1667, 0.3333, 0.4296], ["N", 0.3333, 0.6667, 0.4296], ["N", 0.3333, 0.1667, 0.4296], ["N", 0.5, 0.5, 0.4296], ["N", 0.6667, 0.8333, 0.4296], ["N", 0.5, 0.0, 0.4296], ["N", 0.6667, 0.3333, 0.4296], ["N", 0.8333, 0.6667, 0.4296], ["N", 0.8333, 0.1667, 0.4296], ["Ga", 0.0, 0.5, 0.3867], ["Ga", 0.1667, 0.8333, 0.3867], ["Ga", 0.0, 0.0, 0.3867], ["Ga", 0.1667, 0.3333, 0.3867], ["Ga", 0.3333, 0.6667, 0.3867], ["Ga", 0.3333, 0.1667, 0.3867], ["Ga", 0.5, 0.5, 0.3867], ["Ga", 0.6667, 0.8333, 0.3867], ["Ga", 0.5, 0.0, 0.3867], ["Ga", 0.6667, 0.3333, 0.3867], ["Ga", 0.8333, 0.6667, 0.3867], ["Ga", 0.8333, 0.1667, 0.3867], ["N", 0.1667, 0.6667, 0.3727], ["N", 0.3333, 1.0, 0.3727], ["N", 0.1667, 0.1667, 0.3727], ["N", 0.3333, 0.5, 0.3727], ["N", 0.5, 0.8333, 0.3727], ["N", 0.5, 0.3333, 0.3727], ["N", 0.6667, 0.6667, 0.3727], ["N", 0.8333, 1.0, 0.3727], ["N", 0.6667, 0.1667, 0.3727], ["N", 0.8333, 0.5, 0.3727], ["N", 0.0, 0.8333, 0.3727], ["N", 1.0, 0.3333, 0.3727], ["H", 0.3333, 1.0, 0.3504], ["H", 0.1667, 0.1667, 0.3504], ["H", 0.3333, 0.5, 0.3504], ["H", 0.5, 0.8333, 0.3504], ["H", 0.6667, 0.6667, 0.3504], ["H", 0.6667, 0.1667, 0.3504], ["H", 0.8333, 0.5, 0.3504], ["H", 0.0, 0.8333, 0.3504], ["H", 1.0, 0.3333, 0.3504], ["Ga", 0.9996, 0.4939, 0.9994], ["Ga", 0.164, 0.8255, 0.9997], ["Ga", 0.0086, 0.0002, 0.9993], ["Ga", 0.1623, 0.3283, 0.003], ["Ga", 0.3275, 0.6578, 0.9987], ["Ga", 0.3333, 0.1691, 0.9999], ["Ga", 0.4997, 0.4995, 0.0019], ["Ga", 0.6676, 0.8358, 0.0008], ["Ga", 0.491, 0.9918, 0.9957], ["Ga", 0.6695, 0.3275, 0.0016], ["Ga", 0.8327, 0.6626, 0.9992], ["Ga", 0.8351, 0.1639, 0.0023], ["N", 0.1647, 0.6611, 0.0143], ["N", 0.3305, 0.9989, 0.0124], ["N", 0.169, 0.1652, 0.0156], ["N", 0.3327, 0.4971, 0.0145], ["N", 0.4959, 0.829, 0.0124], ["N", 0.5031, 0.3328, 0.0142], ["N", 0.6681, 0.6682, 0.0139], ["N", 0.8386, 0.9968, 0.0138], ["N", 0.66, 0.1555, 0.0137], ["N", 0.8343, 0.4982, 0.0137], ["N", 0.9986, 0.8288, 0.0133], ["N", 0.9977, 0.3304, 0.0162], ["Ga", 0.1662, 0.6657, 0.0566], ["Ga", 0.3334, 0.0, 0.0558], ["Ga", 0.167, 0.1662, 0.0574], ["Ga", 0.3332, 0.5004, 0.0571], ["Ga", 0.4988, 0.8332, 0.0558], ["Ga", 0.5001, 0.3329, 0.0569], ["Ga", 0.6676, 0.6674, 0.0568], ["Ga", 0.8348, 0.9996, 0.0567], ["Ga", 0.6646, 0.164, 0.0565], ["Ga", 0.8343, 0.5004, 0.0565], ["Ga", 0.9999, 0.8328, 0.0562], ["Ga", 0.9997, 0.3336, 0.0578], ["N", 0.0, 0.5, 0.0709], ["N", 0.1667, 0.8333, 0.0709], ["N", 0.0, 0.0, 0.0709], ["N", 0.1667, 0.3333, 0.0709], ["N", 0.3333, 0.6667, 0.0709], ["N", 0.3333, 0.1667, 0.0709], ["N", 0.5, 0.5, 0.0709], ["N", 0.6667, 0.8333, 0.0709], ["N", 0.5, 0.0, 0.0709], ["N", 0.6667, 0.3333, 0.0709], ["N", 0.8333, 0.6667, 0.0709], ["N", 0.8333, 0.1667, 0.0709], ["Ga", 0.0, 0.5, 0.1137], ["Ga", 0.1667, 0.8333, 0.1137], ["Ga", 0.0, 0.0, 0.1137], ["Ga", 0.1667, 0.3333, 0.1137], ["Ga", 0.3333, 0.6667, 0.1137], ["Ga", 0.3333, 0.1667, 0.1137], ["Ga", 0.5, 0.5, 0.1137], ["Ga", 0.6667, 0.8333, 0.1137], ["Ga", 0.5, 0.0, 0.1137], ["Ga", 0.6667, 0.3333, 0.1137], ["Ga", 0.8333, 0.6667, 0.1137], ["Ga", 0.8333, 0.1667, 0.1137], ["N", 0.1667, 0.6667, 0.1277], ["N", 0.3333, 1.0, 0.1277], ["N", 0.1667, 0.1667, 0.1277], ["N", 0.3333, 0.5, 0.1277], ["N", 0.5, 0.8333, 0.1277], ["N", 0.5, 0.3333, 0.1277], ["N", 0.6667, 0.6667, 0.1277], ["N", 0.8333, 1.0, 0.1277], ["N", 0.6667, 0.1667, 0.1277], ["N", 0.8333, 0.5, 0.1277], ["N", 0.0, 0.8333, 0.1277], ["N", 1.0, 0.3333, 0.1277], ["Ga", 0.1667, 0.6667, 0.1705], ["Ga", 0.3333, 1.0, 0.1705], ["Ga", 0.1667, 0.1667, 0.1705], ["Ga", 0.3333, 0.5, 0.1705], ["Ga", 0.5, 0.8333, 0.1705], ["Ga", 0.5, 0.3333, 0.1705], ["Ga", 0.6667, 0.6667, 0.1705], ["Ga", 0.8333, 1.0, 0.1705], ["Ga", 0.6667, 0.1667, 0.1705], ["Ga", 0.8333, 0.5, 0.1705], ["Ga", 0.0, 0.8333, 0.1705], ["Ga", 1.0, 0.3333, 0.1705], ["N", 0.0, 0.5, 0.1846], ["N", 0.1667, 0.8333, 0.1846], ["N", 0.0, 0.0, 0.1846], ["N", 0.1667, 0.3333, 0.1846], ["N", 0.3333, 0.6667, 0.1846], ["N", 0.3333, 0.1667, 0.1846], ["N", 0.5, 0.5, 0.1846], ["N", 0.6667, 0.8333, 0.1846], ["N", 0.5, 0.0, 0.1846], ["N", 0.6667, 0.3333, 0.1846], ["N", 0.8333, 0.6667, 0.1846], ["N", 0.8333, 0.1667, 0.1846], ["Ga", 0.0, 0.5, 0.2274], ["Ga", 0.1667, 0.8333, 0.2274], ["Ga", 0.0, 0.0, 0.2274], ["Ga", 0.1667, 0.3333, 0.2274], ["Ga", 0.3333, 0.6667, 0.2274], ["Ga", 0.3333, 0.1667, 0.2274], ["Ga", 0.5, 0.5, 0.2274], ["Ga", 0.6667, 0.8333, 0.2274], ["Ga", 0.5, 0.0, 0.2274], ["Ga", 0.6667, 0.3333, 0.2274], ["Ga", 0.8333, 0.6667, 0.2274], ["Ga", 0.8333, 0.1667, 0.2274], ["N", 0.1667, 0.6667, 0.2414], ["N", 0.3333, 1.0, 0.2414], ["N", 0.1667, 0.1667, 0.2414], ["N", 0.3333, 0.5, 0.2414], ["N", 0.5, 0.8333, 0.2414], ["N", 0.5, 0.3333, 0.2414], ["N", 0.6667, 0.6667, 0.2414], ["N", 0.8333, 1.0, 0.2414], ["N", 0.6667, 0.1667, 0.2414], ["N", 0.8333, 0.5, 0.2414], ["N", 0.0, 0.8333, 0.2414], ["N", 1.0, 0.3333, 0.2414], ["H", 0.3333, 1.0, 0.2637], ["H", 0.1667, 0.1667, 0.2637], ["H", 0.3333, 0.5, 0.2637], ["H", 0.5, 0.8333, 0.2637], ["H", 0.6667, 0.6667, 0.2637], ["H", 0.6667, 0.1667, 0.2637], ["H", 0.8333, 0.5, 0.2637], ["H", 0.0, 0.8333, 0.2637], ["H", 1.0, 0.3333, 0.2637], ["O", 0.4485, 0.8177, 0.9103], ["Ga", 0.1421, 0.4478, 0.9386], ["Ga", 0.9168, 0.5795, 0.7311], ["O", 0.1358, 0.2865, 0.8141], ["O", 0.8565, 0.9917, 0.8108], ["O", 0.5187, 0.5082, 0.9611], ["O", 0.4604, 0.134, 0.8937], ["O", 0.5879, 0.4093, 0.9107], ["O", 0.8605, 0.479, 0.9101], ["O", 0.4808, 0.1461, 0.7588], ["O", 0.9855, 0.4518, 0.9603], ["O", 0.0232, 0.5392, 0.6487], ["Ga", 0.0049, 0.8046, 0.7693], ["O", 0.0328, 0.7709, 0.7097], ["Ga", 0.1862, 0.0191, 0.6752], ["O", 0.7311, 0.7029, 0.9083], ["O", 0.4744, 0.577, 0.8933], ["Ga", 0.29, 0.5823, 0.7001], ["O", 0.4393, 0.9454, 0.9564], ["Ga", 0.9077, 0.6706, 0.8386], ["Al", 0.0285, 0.1065, 0.8249], ["O", 0.5452, 0.9915, 0.6555], ["O", 0.595, 0.7688, 0.8559], ["Ga", 0.6112, 0.4126, 0.8218], ["O", 0.1461, 0.3102, 0.9636], ["Ga", 0.4072, 0.8372, 0.8186], ["O", 0.6735, 0.8408, 0.9588], ["Ga", 0.7115, 0.9345, 0.8382], ["Ga", 0.1041, 0.2326, 0.6856], ["Ga", 0.9225, 0.1813, 0.8835], ["O", 0.6545, 0.7993, 0.761], ["Ga", 0.6801, 0.6592, 0.7432], ["Ga", 0.8189, 0.3071, 0.9399], ["O", 0.1434, 0.1127, 0.7072], ["O", 0.8045, 0.5175, 0.8133], ["Al", 0.546, 0.3196, 0.8779], ["Ga", 0.6875, 0.1678, 0.8335], ["O", 0.2037, 0.9548, 0.8593], ["O", 0.268, 0.5642, 0.7433], ["O", 0.8172, 0.2547, 0.8067], ["O", 0.2767, 0.4047, 0.6995], ["Ga", 0.9662, 0.3885, 0.6732], ["O", 0.3242, 0.0049, 0.7007], ["O", 0.8921, 0.4911, 0.6955], ["O", 0.0436, 0.0462, 0.6569], ["O", 0.3302, 0.1883, 0.6544], ["O", 0.6822, 0.1165, 0.9191], ["O", 0.0227, 0.6365, 0.8641], ["Al", 0.2786, 0.2708, 0.7973], ["O", 0.4922, 0.5424, 0.7498], ["O", 0.5989, 0.2623, 0.8448], ["O", 0.1742, 0.0923, 0.8108], ["Al", 0.2917, 0.1011, 0.8838], ["O", 0.4526, 0.3658, 0.8039], ["O", 0.4699, 0.3108, 0.7078], ["Ga", 0.1295, 0.4331, 0.833], ["Ga", 0.6487, 0.6732, 0.9442], ["O", 0.0804, 0.5145, 0.803], ["O", 0.363, 0.6689, 0.6549], ["Ga", 0.854, 0.6332, 0.9203], ["O", 0.7134, 0.6336, 0.7064], ["O", 0.2213, 0.3447, 0.9139], ["O", 0.7918, 0.0984, 0.751], ["Ga", 0.4574, 0.7107, 0.7514], ["O", 0.004, 0.0739, 0.8629], ["Al", 0.1903, 0.2041, 0.9409], ["O", 0.9922, 0.3644, 0.8611], ["Al", 0.1329, 0.0749, 0.7446], ["O", 0.6667, 0.3166, 0.9609], ["O", 0.85, 0.6736, 0.6526], ["O", 0.107, 0.3363, 0.6537], ["O", 0.3619, 0.2768, 0.8707], ["O", 0.1824, 0.6626, 0.6958], ["O", 0.9922, 0.8151, 0.908], ["Al", 0.4852, 0.3297, 0.6693], ["O", 0.8306, 0.1578, 0.9628], ["O", 0.3279, 0.7761, 0.8549], ["Ga", 0.1279, 0.9195, 0.936], ["Ga", 0.3717, 0.3826, 0.7307], ["Ga", 0.2227, 0.8188, 0.7175], ["Al", 0.6565, 0.1659, 0.6684], ["Ga", 0.5267, 0.3489, 0.9461], ["O", 0.9736, 0.2817, 0.7042], ["O", 0.8376, 0.772, 0.8586], ["O", 0.9661, 0.9584, 0.7595], ["O", 0.3494, 0.2187, 0.9594], ["O", 0.2846, 0.5049, 0.8567], ["O", 0.1482, 0.8499, 0.6548], ["Ga", 0.7505, 0.0099, 0.937], ["Ga", 0.515, 0.818, 0.6715], ["O", 0.5366, 0.4959, 0.6539], ["O", 0.8211, 0.2276, 0.6527], ["O", 0.8613, 0.4054, 0.7521], ["O", 0.6568, 0.1808, 0.7064], ["O", 0.0718, 0.0258, 0.9607], ["Ga", 0.8879, 0.4254, 0.7925], ["Ga", 0.8098, 0.9713, 0.7697], ["O", 0.3728, 0.7034, 0.7915], ["O", 0.6264, 0.4975, 0.8576], ["O", 0.7597, 0.093, 0.861], ["O", 0.4769, 0.7354, 0.7079], ["Al", 0.291, 0.7643, 0.9368], ["Al", 0.3294, 0.4129, 0.8832], ["Ga", 0.0081, 0.6714, 0.6738], ["O", 0.1826, 0.0832, 0.9127], ["O", 0.8659, 0.0086, 0.9081], ["Al", 0.3549, 0.9802, 0.7673], ["O", 0.356, 0.8465, 0.7468], ["O", 0.2886, 0.6271, 0.959], ["O", 0.588, 0.9778, 0.8189], ["Al", 0.1871, 0.9488, 0.8213], ["O", 0.1526, 0.7961, 0.9597], ["O", 0.6083, 0.2852, 0.6537], ["Al", 0.6442, 0.6511, 0.8736], ["Ga", 0.1901, 0.7884, 0.8767], ["Ga", 0.1961, 0.6236, 0.7722], ["O", 0.1889, 0.9585, 0.7571], ["Ga", 0.4154, 0.6982, 0.8781], ["Al", 0.9249, 0.9095, 0.887], ["O", 0.0265, 0.8039, 0.8109], ["O", 0.8091, 0.6606, 0.9585], ["O", 0.6665, 0.8077, 0.6552], ["O", 0.1661, 0.5967, 0.909], ["O", 0.0726, 0.6765, 0.7589], ["Al", 0.0019, 0.484, 0.8897], ["Ga", 0.6938, 0.6631, 0.6698], ["Ga", 0.483, 0.1546, 0.72], ["Ga", 0.4908, 0.0092, 0.9162], ["O", 0.3237, 0.9377, 0.8049], ["Ga", 0.8256, 0.2462, 0.7307], ["O", 0.2611, 0.8818, 0.9114], ["O", 0.248, 0.2476, 0.7585], ["O", 0.8321, 0.6531, 0.7579], ["O", 0.9611, 0.3173, 0.9131]]}, "definitions": "The barrier for holes is the channel's valence edge less the insulator's, and that for electrons is the insulator's conduction edge less the channel's. By our own rule, the glass's valence edge passes over one filled level for every 20 anions, which in oxides usually puts it 0.2 to 0.7 eV under the highest, and with nitrogen can put it further. Its conduction edge passes over up to as many empty levels that are spread over fewer than ten atoms.", "run_times": ["r²SCAN and HSE06 on the channel's crystal (4 atoms): 11 s on 16 vCPUs (Intel Xeon).", "melt, quench and vibrations of the glass with PET-MAD, 6 runs (125 atoms): 1,262 to 3,240 s each on 4 vCPUs (AMD EPYC, Intel Xeon).", "r²SCAN relaxation of the glass in the DFT code, 6 runs (125 atoms): 113 to 561 s each on 16 vCPUs (AMD EPYC, Intel Xeon).", "levels of the glass in the DFT code, once with HSE06 and twice with dielectric-dependent PBE0, 6 runs (125 atoms): 274 to 1,217 s each on 16 vCPUs (AMD EPYC, Intel Xeon).", "melt and quench of the insulator on the channel with PET-MAD, 10 runs (302 atoms): 738 to 2,242 s each on 16 vCPUs (AMD EPYC, Intel Xeon).", "r²SCAN relaxation of the stack in the DFT code, 10 runs (392 atoms): 345 to 750 s each on 16 vCPUs (AMD EPYC, Intel Xeon)."]}